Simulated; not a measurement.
{"formula": "Ga2O3", "space_group": "C2/m", "property": "point defect", "of": {"defect": "interstitial Zn"}, "method": {"name": "DD-RSH-CAM supercell at one k-point, with the atoms relaxed from where r²SCAN left them after a search in PBEsol, and corrected for its size, with r²SCAN's changes of energy in a larger supercell of 160 atoms", "program": "VASP 6.6.1, with our DFT code for the band gap and the permittivities, and pydefect 0.10.1 for the correction", "known_error": "This sort of defect wasn't checked systematically, but donors' levels deeper than 0.1 eV were 0.4 eV from measured ones on average, and anion vacancies' 0.2 eV; those tests had no larger supercell and no relaxation in the hybrid. This method failed a later check on impurities of many sorts, though it would have passed without the cases in Ge. It missed 6 of 24 measured levels, and we allowed at most a fifth. With each missed one put at a band edge, it was off by 19% of the gap on average, and a guess of mid-gap by 28%. That leaves out 82 more, which it hadn't settled or hadn't been run for. Of the 17 in hosts other than Ge it missed 3, and was off by 14%, against that guess's 25%."}, "notes": ["Charges from +2 to 0 were calculated, in a supercell of 80 atoms whose images lie 9.5 Å apart. There, at one mean-value k-point, away from Γ, VASP relaxed 21 defect structures with PBEsol, and then, with r²SCAN, the best at each charge that the defect held. A relaxation stops, often at its first step in the second functional, once it is predicted to gain under 4 meV more in the first or 8 meV in the second, and that gain is counted. One that runs out of steps may have up to 50 meV left. The size correction (after Kumagai and Oba) uses a static permittivity of 10.0 to 12.4 by axis.", "Only its likeliest places were calculated, so a lower one may have been missed.", "The remaining notes are on the crystal's structure and ground state.", "The gap in r²SCAN is typically 20 to 30% too narrow, by our tests."], "caution": "Some of these results are doubtful; see the notes after them.", "structure": {"cell": {"a": 12.255, "b": 3.039, "c": 5.808, "beta": 103.81}, "sites": [["Ga", "4i", 0.0905, 0, 0.2948], ["Ga", "4i", 0.3413, 0, 0.1855], ["O", "4i", 0.1642, 0, 0.6092], ["O", "4i", 0.1733, 0, 0.0635], ["O", "4i", 0.4963, 0, 0.7562]], "relaxed_in": "r²SCAN", "starting_structure": "a measured one from the Crystallography Open Database"}, "values": {"stable_charges": null, "transition_levels": null}, "ground_state": {"method": "r²SCAN", "program": "our DFT code", "energy_above_hull_meV_per_atom": 0, "magnetic_order": "none"}, "notes_on_the_results": {"notes": ["VASP then relaxed the perfect cell and two of the defect's structures in DD-RSH-CAM, on the same lattice. The perfect cell's atoms moved by up to 0.05 Å, which gained 0.13 eV, and the defect's structures were given the same moves beforehand. The valence-band top is the perfect cell's highest level, moved by r²SCAN's step from its k-point to the true top. The gap of 5.73 eV is DD-RSH-CAM's by our DFT code on r²SCAN's structure, plus the 0.06 eV by which relaxing widened it at the cell's k-point. DD-RSH-CAM's share of exact exchange falls from 100% at short range to 26% at long range, which is the inverse of the crystal's electronic permittivity, and is half way between at 0.3 Å.", "With r²SCAN, VASP also relaxed the states that are stable or nearly so in a larger supercell, of 160 atoms whose images lie 12.2 Å apart, and corrected them likewise. That changed their energies by +0.09 eV at +2. DD-RSH-CAM wasn't run in that cell, and its energies at those charges are given the same changes.", "Its levels in DD-RSH-CAM aren't settled, since at a charge of +1 a carrier has a wide orbital, which in so small a cell gains up to 0.5 eV too much by exchange with itself.", "Counting from the valence-band top, the study from r²SCAN's energies, in HSE06's gap of 4.2 eV, has (+2/+1) shallow, about 0.12 eV from the conduction-band bottom by a hydrogen-like model; (+1/0) shallow, about 0.03 eV from the conduction-band bottom by a hydrogen-like model.", "These further numbers aren't settled. By DD-RSH-CAM's own states, at +2 and +1, (+2/+1) lies 0.35 eV below the conduction-band bottom. The energy of so spread an electron depends on the cell. At its one k-point, the perfect crystal's lowest empty level lies 0.94 eV above the conduction-band bottom, and the electron gains up to 0.50 eV by exchange with itself.", "The functionals r²SCAN and HSE06 agree that this defect can turn positive (a donor level), and that it is stable at a charge of +2, +1 and 0. A level counts here however deep it is, and needn't dope the crystal. Further charges may be stable in each. The defect has no settled list of charges in DD-RSH-CAM. Of the levels that can be compared, (+2/+1) differs most: r²SCAN and HSE06 make it shallow by the same hydrogen-like model, and differ by under 1% of the gap. Levels that aren't settled in DD-RSH-CAM are left out of this comparison, and the functionals may differ more on those. These results aren't independent: each hybrid starts from r²SCAN's structures and spins and tries no other charge, and r²SCAN takes HSE06's band edges.", "Across a series of dopants between the atoms in this crystal, r²SCAN, HSE06 and DD-RSH-CAM mostly agree on the trend of the levels that all three give as values. Among 9 dopants, 30 pairs of those levels have the same charges and lie at least 5% of the gap apart in some functional, and all three put 28 of these pairs in the same order. That leaves out any level that one of them doesn't settle, on which they may agree less. On whether a dopant can turn positive, negative, both or neither anywhere in the gap, they agree for 9 of the 9 whose stable charges all three give."]}, "run_times": {"this_property": ["Our DFT code, r²SCAN DFPT permittivity and Born charges with their ground state (10 atoms, 96 k-points, further k-points of its own for the field's response): 20 s on 4 vCPUs (AMD EPYC 9R45).", "Our DFT code, RPA@r²SCAN dielectric matrix at one q-point with its ground state (10 atoms, 6 k-points, 943 empty bands, 150 eV screening cutoff): 6 s on 16 vCPUs (AMD EPYC).", "Our DFT code, DD-RSH-CAM single point (10 atoms, 72 k-points): 25 s on 16 vCPUs (AMD EPYC).", "Our DFT code, DD-RSH-CAM's screened stand-in single point with band energies (10 atoms, 72 k-points, bands at 5 k-points): 52 s on 16 vCPUs (AMD EPYC).", "Our DFT code, r²SCAN single point (10 atoms, 96 k-points): 14 s on 4 vCPUs (Intel Xeon).", "Our DFT code, HSE06 single point with band energies (10 atoms, 72 k-points, bands at 5 k-points): 32 s on 16 vCPUs (Intel Xeon).", "Our DFT code, r²SCAN single point with band energies (10 atoms, 200 k-points, bands at 4 k-points): 5 s on 4 vCPUs (Intel Xeon).", "Our DFT code, r²SCAN DFPT Γ-point phonons, permittivity and Born charges with their ground state (10 atoms, 96 k-points, further k-points of its own for the field's response): 20 s on 16 vCPUs (Intel Xeon).", "pydefect, finite-size charge corrections, 16 runs: 2 to 3 s each on 4 vCPUs (AMD EPYC), summing to 35 s.", "Its runs, timed or not, include those on the perfect crystal, and the semilocal search for the defect's structures."]}}